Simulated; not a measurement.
{"formula": "TiNb2Mn", "space_group": "I4/mmm", "property": "relaxed structure and formation energy", "method": {"name": "r²SCAN", "program": "dft", "known_error": "On alloys and other crystals with few anions or none in our tests, it missed measured formation enthalpies by 0.05 eV per atom and volumes by 1.5% on average. Its competing phases and elements may have used any of our builds. Put on one zero, their energies agreed within 0.13 meV per atom in nine of ten, but about one magnetic run in fifty ended in another state."}, "notes": ["A learned potential took the relaxation's first steps, and DFT finished it. No distortion of lower symmetry was looked for, except any that an order of spins or orbitals brings, so the crystal may be unstable against one.", "The hull is built from a list of measured and predicted phases of these elements, in the same method. Most of those were relaxed by a learned potential and then loosely by DFT, which in a few left the potential's cell as it was.", "In our tests the cohesive energies of 22 transition metals missed by 0.4 eV per atom on average, and a compound carries its elements' errors in proportion.", "The states at the Fermi level are averaged over about 0.1 eV.", "A label such as Nb1 counts that element's sites, in the structure's order.", "The formation energy is relative to ω-Ti (lower in r²SCAN than its usual form), bcc Nb and antiferromagnetic δ-Mn (lower in r²SCAN than its usual form).", "Our list of phases has no other structure of this formula, so none was compared."], "values": {"formation_energy_eV_per_atom": 0.026, "energy_above_hull_meV_per_atom": 87, "cohesive_energy_eV_per_atom": 5.17, "band_gap_eV": 0.0, "states_at_fermi_level_per_eV_per_atom": 0.77, "unenhanced_sommerfeld_coefficient_mJ_per_K2_per_mol_of_atoms": 1.82, "density_g_per_cm3": 7.61, "volume_Å3_per_atom": 15.74, "magnetic_order": "none", "dimensions_of_bonding": 3, "is_polar": false, "nearest_neighbours_Å": {"Ti–Mn": 2.59, "Nb–Mn": 2.64, "Nb–Nb": 2.85}, "neighbours": {"Ti": "4 Mn at 2.59 Å and 9 Nb (4 at 2.90, 1 at 2.93 and 4 at 3.06 Å)", "Nb1": "8 Nb (4 at 2.85 and 4 at 3.06 Å) and 4 Ti at 2.90 Å", "Nb2": "4 Mn at 2.64 Å, 4 Nb at 2.85 Å and 5 Ti (1 at 2.93 and 4 at 3.06 Å)", "Mn": "4 Ti at 2.59 Å, 4 Nb at 2.64 Å and 4 Mn at 3.06 Å"}, "shortest_distances_of_other_pairs_Å": {"Ti–Ti": 3.87}, "lowest_mixture_of_other_formulas": [{"formula": "TiMn", "space_group": "Pm-3m", "share_of_atoms": 0.5, "formation_energy_eV_per_atom": -0.124, "structure_is_by_analogy": true}, {"formula": "Nb", "share_of_atoms": 0.5}], "energy_above_that_mixture_meV_per_atom": 87}, "structure": {"cell": {"a": 4.327, "c": 13.447}, "sites": [["Ti", "4e", 0, 0, 0.1439], ["Nb", "4c", 0, 0.5, 0], ["Nb", "4e", 0, 0, 0.3619], ["Mn", "4d", 0, 0.5, 0.25]], "relaxed_in": "r²SCAN", "before_relaxation": {"source": "a calculated one from the Alexandria database", "space_group": "I4/mmm", "cell": {"a": 4.371, "c": 13.334}, "sites": [["Ti", "4e", 0, 0, 0.141], ["Nb", "4c", 0, 0.5, 0], ["Nb", "4e", 0, 0, 0.3629], ["Mn", "4d", 0, 0.5, 0.25]]}}, "notes_on_the_results": {"notes": ["This is the lowest state found from 13 collinear starts. With the two compared states relaxed and with the full k-points, this state lies 16.2 meV per Mn below the state whose large Mn spins are parallel."]}, "run_times": {"relaxation_and_ground_state": ["The learned potential PET-OMat, first guess at the structure, which DFT may not use (8 atoms): 9 s on 4 vCPUs (AMD EPYC).", "r²SCAN single point, 17 runs: from 6 s (8 atoms, 243 k-points, light settings) to 39 s (16 atoms, 128 k-points, spin-polarised, light settings) on 4 vCPUs (AMD EPYC), summing to 4.9 min.", "r²SCAN single point, 6 runs (16 atoms, spin-polarised, light settings): from 13 s (128 k-points) to 27 s (144 k-points) on 16 vCPUs (AMD EPYC), summing to 1.8 min.", "r²SCAN relaxation (8 atoms, 288 k-points, 7 steps): 16 s on 4 vCPUs (AMD EPYC).", "r²SCAN relaxation, 2 runs (8 atoms, 256 k-points, spin-polarised): 9 s (3 steps) and 12 s (8 steps) on 16 vCPUs.", "r²SCAN single point, 7 runs (spin-polarised, light settings): from 25 s to 6.1 min (both of those: 8 atoms, 243 k-points) on 4 vCPUs (AMD EPYC), summing to 27 min.", "r²SCAN single point with band energies (8 atoms, 400 k-points, bands at 172 k-points): 18 s on 4 vCPUs (AMD EPYC).", "Together these used 2.8 vCPU-hours."]}}